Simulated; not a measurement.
{"formula": "SrVCoAs2", "space_group": "I-4m2", "property": "relaxed structure and formation energy", "method": {"name": "r²SCAN", "program": "dft", "known_error": "On magnetic metals in our tests, it missed measured formation enthalpies by 0.08 eV per atom and volumes by 2% on average. Its competing phases and elements may have used any of our builds. Put on one zero, their energies agreed within 0.13 meV per atom in nine of ten, but about one magnetic run in fifty ended in another state."}, "notes": ["A learned potential took the relaxation's first steps, and DFT finished it. No distortion of lower symmetry was looked for, except any that an order of spins or orbitals brings, so the crystal may be unstable against one.", "The hull is built from a list of measured and predicted phases of these elements, in the same method. Most of those were relaxed by a learned potential and then loosely by DFT, which in a few left the potential's cell as it was.", "In our tests the cohesive energies of 22 transition metals missed by 0.4 eV per atom on average, and a compound carries its elements' errors in proportion.", "The states at the Fermi level are averaged over about 0.1 eV.", "Our list of phases has no other structure of this formula, so none was compared.", "r²SCAN puts the magnetic metals Cr, Fe and Co too low in energy beside many of their compounds, so one that has been made can seem unstable, most of all where that element is among its competing phases. In our tests, the formation energies of CoSb, Co₂P, Zr₂Co, HfCo₂, FeGe, FeSi and Cr₃Si lay about 0.1 to 0.2 eV per atom above measured ones, but those of Pt's alloys with Cr or Fe (CrPt₃, FePt, FePt₃ and Fe₃Pt) lay about as far below.", "r²SCAN can give a metal moments that are too large, or that the real one lacks, and can choose the wrong order."], "structure": {"cell": {"a": 3.912, "c": 13.088}, "sites": [["Sr", "2a", 0, 0, 0], ["V", "2c", 0, 0.5, 0.25], ["Co", "2d", 0, 0.5, 0.75], ["As", "4e", 0, 0, 0.3619]], "relaxed_in": "r²SCAN", "before_relaxation": {"source": "a calculated one from the Alexandria database", "space_group": "I-4m2", "cell": {"a": 3.933, "c": 12.668}, "sites": [["Sr", "2a", 0, 0, 0], ["V", "2c", 0, 0.5, 0.25], ["Co", "2d", 0, 0.5, 0.75], ["As", "4e", 0, 0, 0.3615]]}}, "values": {"formation_energy_eV_per_atom": -0.746, "energy_above_hull_meV_per_atom": 39, "cohesive_energy_eV_per_atom": 4.13, "band_gap_eV": 0.0, "states_at_fermi_level_per_eV_per_atom": 0.45, "unenhanced_sommerfeld_coefficient_mJ_per_K2_per_mol_of_atoms": 1.05, "density_g_per_cm3": 5.76, "volume_Å3_per_atom": 20.03, "magnetic_order": "ferrimagnetic", "kind_of_order_is_decided_in_this_method": true, "net_moment_μB_per_formula_unit": 0.0, "dimensions_of_bonding": 3, "is_polar": false, "nearest_neighbours_Å": {"Co–As": 2.44, "V–As": 2.44, "Sr–As": 3.3}, "neighbours": {"Sr": "8 As at 3.30 Å [SrAs₈ cube]", "V": "4 As at 2.44 Å and 4 Co at 2.77 Å [VAs₄ tetrahedron]", "Co": "4 As at 2.44 Å and 4 V at 2.77 Å [CoAs₄ tetrahedron]", "As": "2 V at 2.44 Å, 2 Co at 2.44 Å and 4 Sr at 3.30 Å"}, "shortest_distances_of_other_pairs_Å": {"Sr–V": 3.81, "Sr–Co": 3.81, "Sr–Sr": 3.91, "V–V": 3.91, "Co–Co": 3.91}, "lowest_mixture_of_other_formulas": [{"formula": "V4Co5As5", "space_group": "I-4", "share_of_atoms": 0.56, "formation_energy_eV_per_atom": -0.444, "structure_is_from": "OQMD"}, {"formula": "Sr5As4", "space_group": "Cmce", "share_of_atoms": 0.36, "formation_energy_eV_per_atom": -1.346, "structure_is_by_analogy": true}, {"formula": "VAs", "space_group": "Cmcm", "share_of_atoms": 0.08, "formation_energy_eV_per_atom": -0.658, "structure_is_from": "the Materials Project"}], "energy_above_that_mixture_meV_per_atom": 39}, "notes_on_the_results": {"notes": ["Through its 8 As, Sr shares faces with 4 Sr, edges with 4 Sr, 4 V and 4 Co, and corners with 8 V and 8 Co. Through its 4 As, V shares edges with 4 Sr and 4 Co, and corners with 8 Sr and 4 V (V–As–V 106°). Through its 4 As, Co shares edges with 4 Sr and 4 V, and corners with 8 Sr and 4 Co (Co–As–Co 106°).", "The formation energy is relative to fcc Sr (ferromagnetic in r²SCAN, unlike the real metal; the moments lower that metal by about 8 meV per Sr atom), bcc V, ferromagnetic fcc Co (lower in r²SCAN than its usual form) and black As (not its usual form)."]}, "run_times": {"relaxation_and_ground_state": ["The learned potential PET-OMat, first guess at the structure, which DFT may not use (5 atoms): 8 s on 4 vCPUs (Intel Xeon).", "r²SCAN single point, 11 runs: from 6 s (5 atoms, 512 k-points, light settings) to 31 s (5 atoms, 1,152 k-points, spin-polarised) on 4 vCPUs (AMD EPYC), summing to 2.7 min.", "r²SCAN single point, 6 runs (spin-polarised): from 13 s (10 atoms, 288 k-points, light settings) to 35 s (20 atoms, 288 k-points) on 16 vCPUs (AMD EPYC), summing to 2.4 min.", "r²SCAN relaxation, 2 runs (5 atoms, 400 k-points, spin-polarised, 5 steps): 16 to 21 s each on 4 vCPUs (AMD EPYC).", "r²SCAN relaxation, 3 runs (spin-polarised): from 18 s (10 atoms, 225 k-points, 5 steps) to 30 s (20 atoms, 98 k-points, 6 steps) on 16 vCPUs (AMD EPYC), summing to 66 s.", "r²SCAN single point with band energies (5 atoms, 1,152 k-points, bands at 210 k-points, spin-polarised): 22 s on 16 vCPUs (AMD EPYC).", "r²SCAN single point with band energies (5 atoms, 1,152 k-points, bands at 19 k-points, spin-polarised): 24 s on 4 vCPUs (AMD EPYC).", "Together these used 77 vCPU-minutes."]}}